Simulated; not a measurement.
{"formula": "Sc3Mg2In", "space_group": "P4/mmm", "property": "plasma frequency and Fermi velocity", "method": {"name": "r²SCAN", "program": "The DFT code and BoltzTraP2 26.3.1", "known_error": "In our tests on 28 metals, its plasma frequencies missed the measured ones by 13% in the median and were mostly too high, most of all in the magnets Fe and FeSn, at 1.7 and 2.6 times the measured."}, "notes": ["BoltzTraP2 interpolated the bands from 910 irreducible k-points. The sums over the Fermi surface are at 300 K, without spin–orbit coupling, averaged over magnetic domains. The plasma frequency is Drude's, unscreened. All electrons are taken to have one mean free path λ, which isn't calculated. Correlations that make electrons heavier are left out.", "These are the figures of the magnetic order that is given, and can change much with that order."], "caution": "The crystal's structure or ground state is in some doubt; see the notes after the results.", "structure": {"cell": {"a": 3.616, "c": 10.489}, "sites": [["Sc", "1a", 0, 0, 0], ["Sc", "2g", 0, 0, 0.3353], ["Mg", "2h", 0.5, 0.5, 0.1664], ["In", "1d", 0.5, 0.5, 0.5]], "relaxed_in": "r²SCAN", "starting_structure": "a calculated one from the Alexandria database"}, "values": {"plasma_frequency_eV": 3.26, "rms_fermi_velocity_1e5_m_per_s": 3.39, "resistivity_times_mean_free_path_1e-16_ohm_m2": 17.2, "lowest_plasma_frequency_eV": 2.95, "highest_plasma_frequency_eV": 3.4, "resistivity_times_mean_free_path_along_best_axis_1e-16_ohm_m2": 15.8, "resistivity_times_mean_free_path_along_worst_axis_1e-16_ohm_m2": 20.9}, "ground_state": {"method": "r²SCAN", "program": "dft", "energy_above_hull_meV_per_atom": 32, "magnetic_order": "antiferromagnetic", "kind_of_order_is_decided_in_this_method": false}, "notes_on_the_results": {"notes": ["The plasma frequency is 3.40 eV in the ab plane and 2.95 along c, with a root mean square of 3.26. On their own k-mesh, these sums have 0.81 states per eV and atom at the Fermi level.", "The resistivity times λ is 15.8 × 10⁻¹⁶ Ω m² in the ab plane and 20.9 along c, with a harmonic mean of 17.2.", "The remaining notes are on the crystal's structure and ground state.", "Another structure of this formula, one built by analogy with a form of Sc₃Cd₂In, in space group P-3m1, lies 26 meV per atom below the crystal.", "The magnetic order is undecided, since the lowest states are too close to rank with confidence. DFT often gives a metal weak moments that the real one lacks, so this one's may not be real.", "In its magnetic order, a distortion strains the crystal by up to 1.2%, which is averaged out in the structure that is given."]}, "run_times": {"this_property": ["r²SCAN single point with band energies, 7 runs (12 atoms, 300 k-points, spin-polarised): from 17 s (bands at 144 k-points) to 86 s (bands at 910 k-points) on 16 vCPUs, summing to 5.4 min.", "BoltzTraP2, band interpolation and Boltzmann transport, 4 runs (12 atoms, 20 bands): from 5 s (66 irreducible k-points) to 11 s (910 irreducible k-points) on 4 vCPUs (AMD EPYC), summing to 30 s.", "Together these used 89 vCPU-minutes."]}}